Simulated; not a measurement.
{"property": "capture of carriers at a defect's level", "host": "Hf₀.₅Zr₀.₅O₂ in hafnia's polar orthorhombic form, with Hf and Zr in alternate (001) planes", "formula": "HfZrO4", "space_group": "Pc", "defect": "F on a site of O next to W on a site of Hf", "symbol": "F_O–W_Hf", "level": "(+2/+1)", "lies_on": "site 2 of O's 4 kinds (2 Hf and 1 Zr at a mean 2.11 Å in the crystal)", "method": "Every value is calculated by DFT, and not measured, in our plane-wave PAW DFT code. Each is under its method's name: the screened hybrid HSE06; DD-r²SCAN, which is r²SCAN with a share of 1/ε∞ = 0.205 of unscreened exact exchange; the middle-range hybrid HISS; or plain r²SCAN, whose gap is too narrow. The cell has 144 sites, on r²SCAN's lattice, with one mean-value k-point and smooth cutoffs centred on 510 eV (HSE06 and HISS) and 570 eV (DD-r²SCAN and r²SCAN). Each charge's start came from a search of many sites, shapes and spins in r²SCAN and HSE06, on an earlier build. HSE06 relaxed those starts. To find two states that a downhill path joins, one charge's structure is then given the other charge and relaxed. Each method relaxed both states at those spins, and followed each along the line through the minima, with closed shells kept unpolarised. Lower electronic states were searched for at both minima's structures, and not at the other points. The points take a looser SCF tolerance than the default, which moved a test's energy by under 0.2 meV. Where the carrier leaves its orbital on the defect, the difference of the two curves is extended as a straight line. Levels have Kumagai and Oba's correction (Phys. Rev. B 89, 195205), and count from that method's own band edges. The ions beyond the cell are added, as a second vibration that a point charge displaces, to the relaxation energies, Huang–Rhys factors, light, barriers and cross-sections. Cross-sections follow Alkauskas, Yan and Van de Walle (Phys. Rev. B 90, 075202), on each method's anharmonic curves. All take HSE06's electron–phonon coupling with the bands within 26 meV of the edge, uncorrected for the cell's charge, and a point charge's Sommerfeld factor at HSE06's harmonic mean mass. That analysis is by our own code. There is no spin–orbit coupling, dispersion term, vibrational entropy or narrowing of the gap by vibrations.", "lab_check": {"result": "This kind missed most of the marks that were set before it was compared with measurements. Only its levels passed. The figures are HSE06's, mostly for Si, Ge and GaN, and no gate oxide or silicon nitride was checked.", "levels": "Passed in HSE06 and DD-r²SCAN, and missed in the other two. 55 of 57 were found, and missed by 0.13 eV on average (10% of the gap), and by up to 0.67. DD-r²SCAN's missed by 0.13, HISS's by 0.18 and r²SCAN's by 0.28. Differences within a host missed by 0.14 eV, which is 90% of their mean size, though those over 0.2 eV had the right sign in 93% of pairs. The only three in oxides (Ga₂O₃ and ZnO) were all about 0.4 eV too shallow (34 to 71% of their depth). HSE06's gaps of GaN and AlN are 8% too narrow, and the other hybrids' 5 to 16% too wide. Oxides' gaps may be further off.", "relaxation_energies": "Missed. 20 were too large by 0.17 eV on average (53% of the measured mean), as an offset and not a factor, and the other hybrids' were larger still. In GaN about 0.07 eV of that comes from how the measured ones are defined. Changes within a host were good to 28%, and those over 0.1 eV had the right sign in 96% of pairs. Ten phonon energies were 37% too low, largely as they leave out the ions beyond the cell.", "light": "Missed. All 16 energies were too low, by 0.45 eV on average (17%; DD-r²SCAN's missed by 12% and HISS's by 11%) and by up to 1.3 in ZnO, though changes over 0.2 eV within a host all had the right sign. Ten widths in GaN were within 11% on average, but their order was unreliable.", "cross_sections": "Missed badly. 30 of 44 got a value. The 16 that release under three times their relaxation energy were off by a median factor of 10, and by up to 10⁵. The other 14 were off by a median factor of about 6,000, and by up to 10¹⁰ or more, nearly all too low, as were all 7 at attractive centres.", "barriers": "Missed. The cross-sections' own had a value for only 11, which missed by 0.02 eV on average, or as much as their size. Of the 16 classical barriers on the curves, 8 were under 0.1 eV, and the rest were 0.12 to 2.3 eV. So a high barrier or a small cross-section here doesn't show that the real capture is slow."}, "known_error": "A random sample, of 69 levels of 25 defects, was repeated in HSE06 in a cell about twice as large, at one k-point. In gaps over 2 eV the levels moved by 0.3% of the gap on average, the relaxation energies by 1.5% of their mean and the barriers by 5% of theirs. In narrower gaps those were 1.3%, 7% and 27%, the last mostly in a few cases. Cross-sections typically moved under twofold, but at worst by over 10⁵ (in Ge). By the later, fuller set of those repeats, about one in nine distances between the minima, and one in seven Huang–Rhys factors, moved by 10% or more. Searching 26 crossings in all coordinates changed their barriers by about 20% of their mean, and lowered 5 by over 0.1 eV. In a small cell, VASP's HSE06 repeated 172 sums of the two relaxation energies to 0.3% of their mean in the wider gaps, and to 0.5% in the narrower. In one more it ended in another electronic state, and was 55% higher. A barrier that rests on an extended curve is rough. Searching 61 defects again, with three times the random moves, found a lower state at 7 of their 183 stable charges (4%).", "definitions": "Q is the mass-weighted distance along the straight line from the higher charge's minimum (x = 0) to the lower's (x = 1). A charge's relaxation energy is its energy at the other's structure above its own minimum. Its phonon energy is from the cell's curvature along Q about that minimum, and its Huang–Rhys factor counts the phonons in its relaxation. A barrier on the curves is the least classical energy at which the two states meet, with the carrier at its band's edge. Tunnelling or a crossing off the line can make a real activation energy far lower, and a repulsive centre's field adds to it. Marcus's is (released − λ)²/4λ, for the mean relaxation energy λ, where the two are within twofold. A capture is inverted if it releases more than the final charge's relaxation energy. Light's energies are vertical ones, between the level and that band's edge. They're given where they lie in the gap and both charges keep the carrier on the defect, and don't show that it glows. A width is at half height, for a Gaussian. It takes one vibration along the line for all those in the cell, and so is narrower than they would give wherever soft and stiff ones both take part. A cross-section is for direct capture by many phonons alone, into one final structure, and is the coefficient over √(3kT/m), with the density-of-states mass. It leaves out capture through excited or hydrogen-like states, other vibrations, Auger capture and light, so a real one can be far larger. The carrier is taken to be in its band, though many oxides trap holes by themselves. A host's atom between the sites, with an empty site beside it, has sometimes just swung aside by about 1 Å, with its bonds whole. A small v is a vacancy.", "notes_with_values_in_HSE06_unless_they_name_another_method": ["In this host HSE06 traps a hole with no defect, about 0.35 eV from its band's edge. So a defect binds one only by as much as its level is deeper than that.", "Some of these results are doubtful; see the notes after them."], "band_gap_eV": {"HSE06": 5.62, "DD-r²SCAN": 6.33, "HISS": 6.49, "r²SCAN": 4.47}, "level_above_valence_band_eV": {"HSE06": 3.31, "DD-r²SCAN": 3.55, "HISS": 3.72, "r²SCAN": 2.62}, "distance_between_the_minima_u½Å": {"HSE06": 1.97, "DD-r²SCAN": 1.95, "HISS": 1.94, "r²SCAN": 1.84}, "longest_move_of_an_atom_Å": {"HSE06": 0.17, "DD-r²SCAN": 0.17, "HISS": 0.17, "r²SCAN": 0.15}, "part_of_each_relaxation_energy_from_ions_beyond_the_cell_eV": 0.29, "states": [{"charge": 2, "net_spin_μB": 1, "structure_in_HSE06": "One W lies on a 7-fold site of Hf, with 6 O at 1.88 to 2.15 Å and 1 F at 2.39 Å. One F lies on a 3-fold site of O, with 1 Hf at 2.13 Å, 1 Zr at 2.23 Å, 1 W at 2.39 Å and 6 O at 2.47 to 2.76 Å. Those two atoms are 2.39 Å apart.", "relaxation_energy_eV": {"HSE06": 1.03, "DD-r²SCAN": 1.06, "HISS": 1.12, "r²SCAN": 0.93}, "phonon_energy_meV": {"HSE06": 42, "DD-r²SCAN": 43, "HISS": 45, "r²SCAN": 41}, "Huang_Rhys_factor": {"HSE06": 21.0, "DD-r²SCAN": 22.0, "HISS": 22.0, "r²SCAN": 19.0}}, {"charge": 1, "net_spin_μB": 2, "structure_in_HSE06": "One W lies on a 7-fold site of Hf, with 6 O at 2.01 to 2.22 Å and 1 F at 2.28 Å. One F lies on a 3-fold site of O, with 1 Hf at 2.15 Å, 1 W at 2.28 Å, 1 Zr at 2.28 Å and 6 O at 2.47 to 2.77 Å. Those two atoms are 2.28 Å apart.", "relaxation_energy_eV": {"HSE06": 1.07, "DD-r²SCAN": 1.1, "HISS": 1.17, "r²SCAN": 0.94}, "phonon_energy_meV": {"HSE06": 41, "DD-r²SCAN": 42, "HISS": 44, "r²SCAN": 41}, "Huang_Rhys_factor": {"HSE06": 22.0, "DD-r²SCAN": 23.0, "HISS": 24.0, "r²SCAN": 20.0}}], "electron_capture": {"reaction": "F_O–W_Hf(+2) + e⁻ → F_O–W_Hf(+1)", "centre": "attractive", "energy_released_eV": {"HSE06": 2.31, "DD-r²SCAN": 2.78, "HISS": 2.78, "r²SCAN": 1.85}, "barrier_rests_on_an_extended_curve_in": "HSE06", "Marcus's_barrier_eV": {"HSE06": 0.38, "DD-r²SCAN": 0.66, "HISS": 0.58, "r²SCAN": 0.22}, "emitted_light_eV": {"HSE06": 1.24, "DD-r²SCAN": 1.68, "HISS": 1.6, "r²SCAN": 0.91}, "its_width_at_0_K_eV": {"HSE06": 0.55, "DD-r²SCAN": 0.57, "HISS": 0.59, "r²SCAN": 0.52}, "absorbed_light_that_frees_the_carrier_eV": {"HSE06": 3.34, "DD-r²SCAN": 3.85, "HISS": 3.9, "r²SCAN": 2.78}, "doubts_on_the_cross_section": "An attractive centre often captures much faster through its hydrogen-like states.", "direct_multiphonon_cross_section_at_300_K_cm²": {"HSE06": 4.1e-17, "DD-r²SCAN": 1.7e-19, "HISS": 1.1e-18, "r²SCAN": 8.4e-16}, "its_range_among_the_hybrids_in_decades": 2.4, "in_HSE06": {"coupling_eV_per_u½Å": 0.03, "coupling_taken_at": "F_O–W_Hf(+1)", "Sommerfeld_factor_at_300_K": 18.0, "coefficient_at_300_K_cm³_per_s": 3.6e-10, "cross_section_cm²": {"150 K": 2.3e-17, "450 K": 1.1e-16}, "its_activation_energy_near_300_K_eV": 0.05}}, "hole_capture": {"reaction": "F_O–W_Hf(+1) + h⁺ → F_O–W_Hf(+2)", "centre": "repulsive", "energy_released_eV": {"HSE06": 3.31, "DD-r²SCAN": 3.55, "HISS": 3.72, "r²SCAN": 2.62}, "barrier_rests_on_an_extended_curve_in": "HSE06, DD-r²SCAN, HISS and r²SCAN", "Marcus's_barrier_eV": {"HSE06": 1.22, "DD-r²SCAN": 1.4, "HISS": 1.44, "r²SCAN": 0.76}, "emitted_light_eV": {"HSE06": 2.28, "DD-r²SCAN": 2.49, "HISS": 2.6, "r²SCAN": 1.69}, "its_width_at_0_K_eV": {"HSE06": 0.53, "DD-r²SCAN": 0.54, "HISS": 0.56, "r²SCAN": 0.51}, "absorbed_light_that_frees_the_carrier_eV": {"HSE06": 4.38, "DD-r²SCAN": 4.65, "HISS": 4.89, "r²SCAN": 3.56}, "doubts_on_the_cross_section": "In HSE06 the capture releases over three times its relaxation energy, where one vibration gives far too little, and other routes usually take over.", "direct_multiphonon_cross_section_at_300_K_cm²": {"HSE06": "under 1e-24", "DD-r²SCAN": "under 1e-24", "HISS": "under 1e-24", "r²SCAN": "under 1e-24"}, "in_HSE06": {"coupling_eV_per_u½Å": 0.0041, "coupling_taken_at": "F_O–W_Hf(+2)", "Sommerfeld_factor_at_300_K": 0.016}}, "agreement_between_methods": {"the_level_lies": {"in the gap's upper half": "HSE06, DD-r²SCAN, HISS and r²SCAN"}, "the_lower_barrier_on_the_curves_is": {"the electron's": "HSE06, DD-r²SCAN, HISS and r²SCAN"}, "the_electron's_capture_is": {"inverted": "HSE06, DD-r²SCAN, HISS and r²SCAN"}, "the_hole's_capture_is": {"inverted": "HSE06, DD-r²SCAN, HISS and r²SCAN"}, "range_of_λ_among_the_hybrids_as_percent_of_its_mean": 9}, "atoms_in_HSE06": {"orbital_that_takes_the_carrier": "By Löwdin's projections at x = 0.5 and one k-point, which can make like atoms differ, it has 68% on W1 (mostly d) and 7% on O1 (mostly p), and 1% on the half of the atoms that is furthest from the defect.", "bonds_and_near_distances_that_change_most_Å_from_+2_to_+1": ["Zr2–O1 2.334 → 2.172", "O1–W1 1.879 → 2.025", "Hf2–O1 2.300 → 2.165", "W1–F1 2.392 → 2.277", "Zr3–O2 2.390 → 2.283", "O2–W1 1.916 → 2.006"], "columns": "atom | place at x = 0, in Å from the defect's middle | move to x = 1, in Å | moments at x = 0 and 1, in μB | Bader charges likewise", "nearest_atoms": ["W1 | -0.95 -0.59 0.43 | 0.05 0.03 0.01 | 0.76 1.53 | 2.88 2.51", "F1 | 0.95 0.59 -0.43 | -0.06 -0.01 0.04 | 0.01 0.02 | -0.81 -0.81", "O1 | -1.62 1.03 -0.24 | -0.10 0.08 -0.10 | 0.03 0.07 | -1.25 -1.33", "O2 | -2.18 -1.50 1.59 | -0.06 0.03 0.04 | 0.03 0.06 | -1.28 -1.33", "O3 | 0.11 -1.69 -0.83 | 0.07 -0.04 -0.05 | 0.03 0.05 | -1.30 -1.34", "O4 | -0.31 0.52 1.97 | 0.00 -0.01 0.06 | 0.03 0.04 | -1.31 -1.32", "Hf1 | 1.86 2.33 0.41 | 0.00 0.00 0.01 | 0.00 0.00 | 2.80 2.79", "O5 | 0.36 -1.82 1.60 | 0.00 -0.06 0.03 | 0.01 0.04 | -1.34 -1.36", "O6 | -2.43 -1.48 -0.85 | 0.00 -0.02 -0.02 | 0.02 0.03 | -1.34 -1.35", "Zr1 | 1.50 -0.52 -2.28 | -0.01 -0.03 0.00 | 0.00 0.01 | 2.75 2.74", "O7 | 3.49 1.19 -0.38 | -0.02 -0.01 0.01 | 0.00 0.00 | -1.38 -1.38", "O9 | -0.28 0.50 -2.90 | -0.01 -0.01 -0.01 | 0.00 0.00 | -1.35 -1.36", "Zr2 | -1.13 2.20 -2.20 | -0.04 -0.03 0.04 | 0.01 0.01 | 2.75 2.74", "Hf2 | -3.50 2.19 0.42 | 0.03 -0.02 -0.03 | 0.01 0.02 | 2.79 2.78", "Zr3 | -3.85 -0.47 2.95 | 0.02 -0.02 -0.03 | 0.00 0.01 | 2.75 2.75"]}, "curves_in_HSE06": {"columns": "x | Q in u½Å | the cell's energy in eV above its own minimum, of F_O–W_Hf(+2) | of F_O–W_Hf(+1). Brackets mark a point that the curve leaves out, as one charge's electrons are changing their state there or before it, and a dash one that wasn't obtained.", "points": ["-1.67 | -3.29 | 2.617 | –", "-1.25 | -2.47 | 1.416 | (3.442)", "-0.84 | -1.66 | 0.615 | (2.592)", "-0.42 | -0.83 | 0.149 | 1.575", "0.00 | 0.00 | 0.000 | 0.780", "0.25 | 0.49 | 0.049 | 0.439", "0.50 | 0.98 | 0.194 | 0.195", "0.75 | 1.47 | 0.428 | 0.049", "1.00 | 1.97 | 0.747 | 0.000", "1.42 | 2.80 | (1.463) | 0.141", "1.87 | 3.68 | (2.467) | 0.604", "2.32 | 4.56 | – | 1.407", "2.78 | 5.47 | – | 2.611"]}, "host_crystal": {"primitive_cell_Å": ["0.0000 5.0511 0.0000", "-0.0077 0.0000 5.0781", "5.2654 0.0000 -0.0080"], "supercell_matrix": [[-2, 1, -1], [1, -2, -1], [-1, -2, 1]], "nearest_image_Å": 12.5, "means_over_directions_in_r²SCAN": {"optical_permittivity": 4.88, "static_permittivity": 23.6, "mean_longitudinal_optical_phonon_meV": 83}, "masses_of_one_band_and_valley_in_HSE06": {"electron": {"density_of_states": 1.8, "harmonic_mean": 1.8}, "hole": {"density_of_states": 2.5, "harmonic_mean": 1.7}}}, "notes_on_the_results": {"notes_with_values_in_HSE06_unless_they_name_another_method": ["This F_O–W_Hf(+1) lies 0.10 eV above the lowest that was found at that charge, and so is metastable. The level between the two charges' lowest states is at 3.21 eV from the valence band's edge.", "In the search for starts this pair at +2 lay above its separated parts at every Fermi level, so there it isn't bound, and would last only while they can't move."]}, "run_times": ["HSE06 relaxation and search for lower electronic states in our DFT code, 4 runs (144 atoms): 38 to 80 s each on one H100.", "HSE06 in our DFT code: both charges' relaxations, the points of both curves, and the searches for lower electronic states (144 atoms): 352 s on one H100.", "HSE06 relaxation of the perfect supercell, and band edges in the primitive cell, in our DFT code (144 atoms): 24 s on one H200.", "HSE06 electron–phonon couplings with the band edges in our DFT code (144 atoms): 197 s on one H100.", "DD-r²SCAN in our DFT code: both charges' relaxations, the points of both curves, and the searches for lower electronic states (144 atoms): 349 s on one H100.", "DD-r²SCAN relaxation of the perfect supercell, and band edges in the primitive cell, in our DFT code (144 atoms): 31 s on one H200.", "HISS in our DFT code: both charges' relaxations, the points of both curves, and the searches for lower electronic states (144 atoms): 389 s on one H100.", "HISS relaxation of the perfect supercell, and band edges in the primitive cell, in our DFT code (144 atoms): 34 s on one H200.", "r²SCAN in our DFT code: both charges' relaxations, the points of both curves, and the searches for lower electronic states (144 atoms): 1,329 s on 32 vCPUs (AMD EPYC 9755).", "r²SCAN relaxation of the perfect supercell, and band edges in the primitive cell, in our DFT code (144 atoms): 30 s on 32 vCPUs (AMD EPYC)."]}